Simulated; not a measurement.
{"material": "amorphous Zr₇₃Cu₂₇", "family": "amorphous metals", "design": {"base": "Zr", "second": "Cu", "second_percent": 27, "third": null, "third_percent": 0, "fourth": null, "fourth_percent": 0}, "nominal_atomic_percent": {"Cu": 27.0, "Zr": 73.0}, "method": "One cell of this glass, which learned potentials quenched from the melt and DFT then relaxed. One cell's values scatter about the glass's. So fast a quench leaves more disorder than a real glass has, and the composition may really crystallise or unmix. VASP then calculated the cells in r²SCAN at one k-point, without spin. A cell counts as relaxed if no force is over 0.15 eV/Å. For the moduli, our DFT code relaxed the atoms of this cell further, to a tolerance of 0.01 eV/Å, in r²SCAN at one k-point, at VASP's volume and with spin treated as in VASP. No atom moved by more than 0.06 Å. Our DFT code then relaxed the atoms again under each of six strains, at ±1%. A cell gives no moduli if an atom then moves by over 0.15 Å. One k-point is coarse for a metal, so a finer mesh could move the moduli either way. The moduli are Voigt's averages, an upper bound. Neighbours are counted within the mean of their solid-angle shells, and their means are over the atoms. The mean bond length averages each kind of bond's median. The formation energy is from the elements' crystals and molecules, whose runs had their own cutoff and k-meshes, with no correction.", "check_against_measurements": {"summary": "Against measurements on amorphous metals, this method's mean error, and its root-mean-square error in a change, were: density 3% high and 9% (31 cases); Young's modulus 9% low and 17% (58 cases, and 2 with no value). Over amorphous materials of all sorts, they were 1% high and 2% for 50 bond lengths, and 1% high and 13% for 53 coordination numbers. No formation energy or thermal conductivity was compared. Magnetisations were compared almost only for alloys rich in Fe, Co and Ni. The spins start parallel, so a dilute alloy can keep a moment here and really be no ferromagnet, as Co₄₅Y₅₅ did, with 0.12 T. Moduli for which DFT relaxed the atoms under strain, as here, weren't compared with measurements. In those that were, a learned potential proposed how the atoms shift, which relaxes them less fully, and so gives stiffer values. So this record's method is probably further below measured moduli, on average, than that comparison shows.", "properties": {"density": {"bar": "missed, with an error in a change of 9%, against a bar of 5.5% and 80% for predicting no change", "least_change_taken_as_resolved": "10%"}, "Young's modulus": {"bar": "unchecked", "least_change_taken_as_resolved": "22%"}}}, "atoms_in_the_cell": {"Cu": 26, "Zr": 71}, "density_g_per_cm3": 6.896, "youngs_modulus_gpa": 61.095, "mean_coordination": 12.247, "mean_bond_length_angstrom": 3.061, "formation_energy_ev_per_atom": 0.016, "bulk_modulus_gpa": 101.964, "shear_modulus_gpa": 21.818, "failures": [], "structure_from_the_learned_potential": {"cubic_cell_side_angstrom": 12.506, "positions_angstrom": {"Cu": [[6.628, 0.126, 11.46], [6.263, 6.797, 7.393], [11.364, 9.376, 0.13], [12.365, 6.153, 6.525], [6.885, 11.079, 3.208], [5.006, 8.353, 9.391], [0.286, 3.969, 5.091], [7.318, 11.247, 5.562], [3.554, 8.276, 4.754], [1.281, 8.328, 6.161], [1.139, 7.167, 8.494], [0.077, 9.946, 10.448], [2.787, 7.924, 2.146], [1.6, 2.678, 0.598], [0.632, 5.157, 12.057], [10.401, 5.945, 8.268], [2.039, 0.719, 11.669], [1.842, 7.367, 12.254], [6.126, 11.175, 0.843], [0.92, 9.841, 8.148], [4.571, 4.093, 11.223], [0.062, 1.444, 10.024], [4.741, 10.898, 9.217], [3.182, 1.814, 7.749], [4.861, 10.671, 4.895], [8.504, 9.23, 4.329]], "Zr": [[9.808, 10.164, 10.456], [10.202, 2.529, 9.074], [1.871, 6.215, 4.349], [4.834, 2.585, 5.618], [6.258, 6.262, 10.216], [2.218, 4.321, 6.901], [9.7, 3.309, 3.483], [3.952, 11.443, 11.878], [4.926, 6.542, 2.717], [3.163, 10.184, 6.853], [11.294, 11.835, 8.758], [6.182, 8.289, 4.791], [9.273, 0.846, 11.363], [5.243, 12.462, 6.861], [12.257, 1.421, 4.231], [7.376, 0.911, 1.472], [12.5, 4.701, 9.115], [2.267, 2.93, 10.313], [0.143, 3.991, 2.391], [6.746, 9.904, 10.964], [2.043, 12.177, 9.113], [0.325, 7.397, 1.995], [6.296, 9.502, 7.446], [9.51, 5.168, 10.693], [4.221, 10.159, 2.336], [7.906, 4.896, 8.17], [11.957, 11.055, 2.535], [4.863, 4.129, 8.411], [2.897, 5.961, 10.243], [12.098, 12.141, 11.972], [2.873, 3.098, 3.409], [10.566, 5.735, 1.009], [7.543, 1.355, 4.6], [10.511, 3.927, 6.431], [4.843, 0.596, 3.301], [8.965, 7.17, 6.104], [3.547, 7.166, 7.377], [6.897, 8.738, 1.756], [11.605, 3.056, 11.858], [8.66, 3.52, 0.637], [11.083, 6.009, 4.067], [8.655, 7.728, 12.11], [4.43, 2.008, 0.436], [7.29, 2.118, 7.75], [2.495, 0.443, 5.293], [1.894, 0.309, 1.935], [12.459, 11.4, 6.042], [11.484, 8.866, 4.802], [9.996, 8.534, 2.289], [9.978, 0.851, 6.441], [9.373, 10.204, 6.854], [7.562, 4.384, 5.377], [7.785, 11.993, 8.813], [6.985, 3.029, 10.732], [9.073, 11.004, 0.796], [7.996, 6.144, 2.971], [2.626, 9.116, 10.019], [4.459, 8.105, 12.358], [11.357, 8.354, 7.935], [11.901, 7.345, 10.96], [8.476, 7.996, 9.058], [2.937, 5.069, 0.923], [1.812, 10.083, 3.878], [6.01, 3.473, 2.82], [4.901, 1.101, 9.742], [6.313, 5.514, 0.434], [0.296, 1.83, 7.326], [10.528, 1.14, 1.679], [4.738, 5.435, 5.454], [1.565, 9.956, 0.494], [9.589, 11.631, 3.88]]}}, "structure_relaxed_by_dft": {"cubic_cell_side_angstrom": 12.509, "positions_angstrom": {"Cu": [[6.669, 0.34, 11.6], [6.224, 6.805, 7.35], [11.424, 9.434, 0.114], [12.341, 6.131, 6.513], [6.88, 11.222, 3.313], [5.016, 8.344, 9.499], [0.297, 3.931, 5.074], [7.379, 11.157, 5.605], [3.641, 8.282, 4.959], [1.324, 8.278, 6.291], [1.12, 7.201, 8.649], [0.034, 9.811, 10.415], [2.801, 7.953, 2.214], [1.878, 2.938, 0.415], [0.716, 5.231, 12.264], [10.303, 5.834, 8.14], [2.046, 0.842, 11.703], [1.937, 7.437, 12.306], [6.109, 11.404, 0.953], [0.849, 9.833, 8.141], [4.488, 3.938, 11.145], [12.431, 1.478, 10.026], [4.611, 10.894, 9.241], [3.168, 1.675, 7.643], [4.809, 10.709, 4.89], [8.691, 9.194, 4.184]], "Zr": [[9.753, 10.07, 10.414], [10.103, 2.629, 9.093], [1.866, 6.261, 4.36], [4.866, 2.577, 5.579], [6.077, 6.164, 10.278], [2.195, 4.224, 6.862], [9.606, 3.337, 3.289], [3.903, 11.523, 11.97], [5.038, 6.683, 2.796], [3.11, 10.294, 6.885], [11.272, 11.769, 8.813], [6.294, 8.421, 4.817], [9.379, 0.802, 11.277], [5.397, 12.498, 6.774], [12.082, 1.376, 4.282], [7.516, 0.987, 1.676], [12.46, 4.699, 9.064], [2.238, 2.841, 10.053], [0.233, 3.844, 2.368], [6.713, 10.077, 11.048], [1.95, 12.143, 9.236], [0.362, 7.261, 1.957], [6.171, 9.554, 7.495], [9.451, 5.305, 10.61], [4.212, 10.215, 2.346], [7.824, 4.903, 8.177], [12.0, 11.058, 2.521], [4.822, 4.09, 8.339], [2.82, 5.896, 10.389], [12.165, 12.061, 11.875], [2.897, 3.162, 3.49], [10.472, 5.561, 1.066], [7.705, 1.379, 4.775], [10.473, 3.772, 6.367], [4.838, 0.664, 3.235], [9.078, 7.185, 6.035], [3.497, 7.042, 7.57], [6.938, 8.969, 1.817], [11.688, 3.192, 11.818], [8.662, 3.382, 0.326], [11.086, 5.892, 4.002], [8.416, 7.72, 12.148], [4.586, 1.97, 0.42], [7.329, 2.185, 7.646], [2.495, 0.441, 5.151], [1.853, 0.466, 1.903], [12.465, 11.368, 5.982], [11.646, 8.725, 4.778], [10.094, 8.432, 2.121], [9.98, 0.681, 6.579], [9.383, 10.093, 6.868], [7.542, 4.568, 5.333], [7.774, 12.011, 8.831], [6.922, 2.953, 10.525], [9.093, 10.99, 0.731], [8.052, 6.235, 2.966], [2.604, 9.092, 10.059], [4.563, 8.132, 12.422], [11.309, 8.223, 7.997], [11.804, 7.27, 11.088], [8.315, 7.996, 9.031], [3.107, 5.173, 1.097], [1.859, 10.027, 3.927], [6.05, 3.59, 2.808], [4.849, 0.977, 9.678], [6.25, 5.438, 0.452], [0.279, 1.758, 7.312], [10.568, 1.148, 1.564], [4.625, 5.45, 5.421], [1.58, 9.998, 0.543], [9.604, 11.668, 3.775]]}}, "run_times": ["tight r²SCAN relaxation in our DFT code, 6 runs (97 to 103 atoms): 41 to 167 s each on 16 vCPUs (AMD EPYC, Intel Xeon).", "r²SCAN relaxations in our DFT code at a strain of each sign, 29 runs (97 to 103 atoms): 75 to 273 s each on 16 vCPUs (AMD EPYC, Intel Xeon)."]}